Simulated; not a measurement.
{"formula": "Ti4ZnSn", "space_group": "Pmmn", "property": "Bader charges", "method": {"name": "r²SCAN, with Bader's analysis of the density", "program": "our DFT code", "known_error": "In our tests on over 100 crystals, our DFT code's and VASP's mean charges of an element differed by 0.01 e in the median, and by about 0.3 e at most, in perchlorates, where our DFT code's match a calculation with all the electrons."}, "notes": ["Sites are numbered by element in the order of the structure's list, and are given only where an element's atoms differ by 0.05 e or more.", "A Bader charge is not an oxidation state: in a salt it's usually smaller, and in an alloy it also counts how the atoms share the space.", "Our own script averages the atoms' charges, and gives any maximum of the density on a bond between two like atoms of a non-metal or metalloid to those atoms.", "Electrons between the atoms, as in an electride, count as an atom's unless the density has a maximum there.", "The values leave out spin–orbit coupling."], "caution": "The crystal's structure or ground state is in some doubt; see the notes after the results.", "values": {"mean_charges_e": {"Ti": 0.67, "Zn": -1.23, "Sn": -1.45}, "charges_of_unlike_sites_e": {"Ti1": 0.45, "Ti2": 0.63, "Ti3": 0.8}, "mean_basin_volumes_Å3": {"Ti": 14.1, "Zn": 20.1, "Sn": 27.3}}, "structure": {"origin_choice": 2, "cell": {"a": 4.654, "b": 5.621, "c": 7.934}, "sites": [["Ti", "2a", 0.25, 0.25, 0.0844], ["Ti", "2a", 0.25, 0.25, 0.4171], ["Ti", "4e", 0.25, 0.5054, 0.7621], ["Zn", "2b", 0.25, 0.75, 0.0648], ["Sn", "2b", 0.25, 0.75, 0.3975]], "relaxed_in": "r²SCAN", "starting_structure": "a calculated one from the Alexandria database"}, "ground_state": {"method": "r²SCAN", "program": "our DFT code", "energy_above_hull_meV_per_atom": 101, "magnetic_order": "antiferromagnetic", "kind_of_order_is_decided_in_this_method": false}, "notes_on_the_results": {"notes": ["The remaining notes are on the crystal's structure and ground state.", "The magnetic order is undecided, since the lowest states are too close to rank with confidence. Only some starts reach its moments, and DFT often gives such a metal moments that the real one lacks, so this one's may not be real."]}, "run_times": {"this_property": ["Our DFT code, r²SCAN single point with Bader charges (12 atoms, 448 k-points, spin-polarised): 3.8 min on 16 vCPUs (Intel Xeon)."]}}